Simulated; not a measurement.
{"series": "on α-cristobalite SiO₂(101) with 4.9 single silanols per nm²: first HfCl₄ binds at O–H and loses Cl as HCl; then H₂O replaces the grafted group's Cl with OH, releasing HCl (three times); and in this step MCl₄ binds at the grafted group's O–H and loses Cl as HCl", "what_changes": "the central atom M", "about": "These values are gathered from the members' own records, and the series may have further members that aren't given here. A pair of members is compared in the methods that have both. The methods disagree on it if two put it in opposite orders, each by more than any stated margin, and it's otherwise too close to tell if one is within that margin. Signs are counted likewise. A percentage is null where the mean size is within the margin. Agreement between methods doesn't show that they're right.", "quantities": [{"quantity": "the barrier from the lowest earlier minimum on the surface to the saddle, in eV", "methods_and_checks": ["Plane-wave PAW DFT on slabs in the DFT code, with no zero-point terms. A learned potential proposed the structures, r²SCAN+rVV10 converged them, and any other method is a single point on those. This sort of step missed our check against measurements. Against 4 measured apparent activation energies, of silanes with silica's OH and of water with Al–CH₃, with zero-point terms added, r²SCAN+rVV10 was off by 0.27 eV on average (31% of their mean size), and too low in 2. On the same structures the error was 0.26 eV (30%) in HSE06-D3(BJ), 0.28 eV (33%) in rev-vdW-DF2, 0.48 eV (56%) in RPBE. Of 5 differences over 0.3 eV between those cases, r²SCAN+rVV10 had the right sign in 3, and was off by 0.45 eV (55%) on average. One reference was measured in supercritical CO₂, and one is our slope through two measured rates. No barrier of a metal precursor, or on a nitride, was checked. As a rough test of energies, one molecule's ligand exchanges in r²SCAN+rVV10 released this share of a whole cycle's measured heat, which includes the film's condensation: 72% for Al₂O₃. RPBE has no dispersion term, so can put a state that dispersion binds, as it does a large adsorbed molecule, far too high. The methods' agreement is therefore also counted without it."], "members": [{"member": "Hf", "note": "Its own record lists a doubt. Its largest rise ends at a product far above its lowest. In such a lowest product the bridging O usually keeps an H, and the graft can gain a further bond to the surface, which the value includes.", "r²SCAN+rVV10": 1.27, "HSE06-D3(BJ)": 1.32, "rev-vdW-DF2": 1.15, "RPBE": 1.16, "ωB97M-V": 1.39}, {"member": "Si", "note": "Its own record lists a doubt. Its barrier is out of a deeper well, in which a ligand has passed to the surface. In such a lowest product the bridging O usually keeps an H, and the graft can gain a further bond to the surface, which the value includes.", "r²SCAN+rVV10": 1.04, "HSE06-D3(BJ)": 1.03, "rev-vdW-DF2": 0.94, "RPBE": 0.73, "ωB97M-V": 1.2}, {"member": "Ti", "note": "Other bonds changed too, so its value isn't this step's."}, {"member": "Zr", "note": "Its own record lists a doubt. A deeper minimum, in which a bond had already parted, isn't counted. Its largest rise ends at a product far above its lowest. In such a lowest product the bridging O usually keeps an H, and the graft can gain a further bond to the surface, which the value includes.", "HSE06-D3(BJ)": 1.17, "rev-vdW-DF2": 1.05, "RPBE": 1.13, "ωB97M-V": 1.29}]}, {"quantity": "the largest rise on the whole way from the reactants to the products, any desorption included, in eV", "methods_and_checks": ["Plane-wave PAW DFT on slabs in the DFT code, with no zero-point terms. A learned potential proposed the structures, r²SCAN+rVV10 converged them, and any other method is a single point on those. This sort of step missed our check against measurements. Against 4 measured apparent activation energies, of silanes with silica's OH and of water with Al–CH₃, with zero-point terms added, r²SCAN+rVV10 was off by 0.27 eV on average (31% of their mean size), and too low in 2. On the same structures the error was 0.26 eV (30%) in HSE06-D3(BJ), 0.28 eV (33%) in rev-vdW-DF2, 0.48 eV (56%) in RPBE. Of 5 differences over 0.3 eV between those cases, r²SCAN+rVV10 had the right sign in 3, and was off by 0.45 eV (55%) on average. One reference was measured in supercritical CO₂, and one is our slope through two measured rates. No barrier of a metal precursor, or on a nitride, was checked. As a rough test of energies, one molecule's ligand exchanges in r²SCAN+rVV10 released this share of a whole cycle's measured heat, which includes the film's condensation: 72% for Al₂O₃. RPBE has no dispersion term, so can put a state that dispersion binds, as it does a large adsorbed molecule, far too high. The methods' agreement is therefore also counted without it."], "members": [{"member": "Hf", "note": "Its own record lists a doubt. Its largest rise ends at a product far above its lowest. In such a lowest product the bridging O usually keeps an H, and the graft can gain a further bond to the surface, which the value includes.", "r²SCAN+rVV10": 1.33, "HSE06-D3(BJ)": 1.32, "rev-vdW-DF2": 1.15, "RPBE": 1.16, "ωB97M-V": 1.39}, {"member": "Si", "note": "Its own record lists a doubt. Its barrier is out of a deeper well, in which a ligand has passed to the surface. In such a lowest product the bridging O usually keeps an H, and the graft can gain a further bond to the surface, which the value includes.", "r²SCAN+rVV10": 1.04, "HSE06-D3(BJ)": 1.03, "rev-vdW-DF2": 0.94, "RPBE": 0.82, "ωB97M-V": 1.2}, {"member": "Ti", "note": "Other bonds changed too, so its value isn't this step's."}, {"member": "Zr", "note": "Its own record lists a doubt. A deeper minimum, in which a bond had already parted, isn't counted. Its largest rise ends at a product far above its lowest. In such a lowest product the bridging O usually keeps an H, and the graft can gain a further bond to the surface, which the value includes.", "r²SCAN+rVV10": 1.47, "HSE06-D3(BJ)": 1.37, "rev-vdW-DF2": 1.25, "RPBE": 1.13, "ωB97M-V": 1.49}], "agreement": {"margin": 0.03, "all methods but RPBE": {"on_each_member's_sign": {"agree": 3, "disagree": 0}, "on_each_pair's_order": {"agree": 3, "disagree": 0}}, "all methods": {"on_each_member's_sign": {"agree": 3, "disagree": 0}, "on_each_pair's_order": {"agree": 2, "disagree": 0, "too_close_to_tell": 1}}, "HSE06-D3(BJ) against r²SCAN+rVV10": {"on_each_member's_sign": {"agree": 3, "disagree": 0}, "on_each_pair's_order": {"agree": 3, "disagree": 0}, "mean_difference": -0.04, "mean_absolute_difference_as_percent_of_the_mean_size": 3.1, "mean_absolute_difference_in_changes_between_members_as_percent_of_their_mean_size": 20.9}, "rev-vdW-DF2 against r²SCAN+rVV10": {"on_each_member's_sign": {"agree": 3, "disagree": 0}, "on_each_pair's_order": {"agree": 3, "disagree": 0}, "mean_difference": -0.167, "mean_absolute_difference_as_percent_of_the_mean_size": 13.0, "mean_absolute_difference_in_changes_between_members_as_percent_of_their_mean_size": 27.9}, "ωB97M-V against r²SCAN+rVV10": {"on_each_member's_sign": {"agree": 3, "disagree": 0}, "on_each_pair's_order": {"agree": 3, "disagree": 0}, "mean_difference": 0.08, "mean_absolute_difference_as_percent_of_the_mean_size": 6.2, "mean_absolute_difference_in_changes_between_members_as_percent_of_their_mean_size": 32.6}, "RPBE against r²SCAN+rVV10": {"on_each_member's_sign": {"agree": 3, "disagree": 0}, "on_each_pair's_order": {"agree": 2, "disagree": 0, "too_close_to_tell": 1}, "mean_difference": -0.243, "mean_absolute_difference_as_percent_of_the_mean_size": 19.0, "mean_absolute_difference_in_changes_between_members_as_percent_of_their_mean_size": 39.5}}}, {"quantity": "the saddle's energy from the gas, in eV"}, {"quantity": "the reaction energy, in eV", "methods_and_checks": ["Plane-wave PAW DFT on slabs in the DFT code, with no zero-point terms. A learned potential proposed the structures, r²SCAN+rVV10 converged them, and any other method is a single point on those. This sort of step missed our check against measurements. Against 4 measured apparent activation energies, of silanes with silica's OH and of water with Al–CH₃, with zero-point terms added, r²SCAN+rVV10 was off by 0.27 eV on average (31% of their mean size), and too low in 2. On the same structures the error was 0.26 eV (30%) in HSE06-D3(BJ), 0.28 eV (33%) in rev-vdW-DF2, 0.48 eV (56%) in RPBE. Of 5 differences over 0.3 eV between those cases, r²SCAN+rVV10 had the right sign in 3, and was off by 0.45 eV (55%) on average. One reference was measured in supercritical CO₂, and one is our slope through two measured rates. No barrier of a metal precursor, or on a nitride, was checked. As a rough test of energies, one molecule's ligand exchanges in r²SCAN+rVV10 released this share of a whole cycle's measured heat, which includes the film's condensation: 72% for Al₂O₃. RPBE has no dispersion term, so can put a state that dispersion binds, as it does a large adsorbed molecule, far too high. The methods' agreement is therefore also counted without it."], "members": [{"member": "Hf", "note": "Its own record lists a doubt. Its largest rise ends at a product far above its lowest. In such a lowest product the bridging O usually keeps an H, and the graft can gain a further bond to the surface, which the value includes.", "HSE06-D3(BJ)": -1.27, "rev-vdW-DF2": -1.06, "RPBE": -0.53, "ωB97M-V": -1.28}, {"member": "Si", "note": "Its own record lists a doubt. In RPBE another of its products lies lower. Its barrier is out of a deeper well, in which a ligand has passed to the surface. In such a lowest product the bridging O usually keeps an H, and the graft can gain a further bond to the surface, which the value includes.", "HSE06-D3(BJ)": -0.83, "rev-vdW-DF2": -0.65, "RPBE": 0.04, "ωB97M-V": -0.82}, {"member": "Ti", "note": "Its own record lists a doubt. Its largest rise ends at a product far above its lowest. In such a lowest product the bridging O usually keeps an H, and the graft can gain a further bond to the surface, which the value includes.", "HSE06-D3(BJ)": -0.99, "rev-vdW-DF2": -0.8, "RPBE": -0.29, "ωB97M-V": -0.99}, {"member": "Zr", "note": "Its own record lists a doubt. A deeper minimum, in which a bond had already parted, isn't counted. Its largest rise ends at a product far above its lowest. In such a lowest product the bridging O usually keeps an H, and the graft can gain a further bond to the surface, which the value includes.", "HSE06-D3(BJ)": -1.33, "rev-vdW-DF2": -1.1, "RPBE": -0.41, "ωB97M-V": -1.36}]}]}